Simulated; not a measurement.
{"formula": "Nb6PtCu", "space_group": "Pm-3", "property": "Bader charges", "method": {"name": "r²SCAN, with Bader's analysis of the density", "program": "our DFT code", "known_error": "In our tests on over 100 crystals, our DFT code's and VASP's mean charges of an element differed by 0.01 e in the median, and by about 0.3 e at most, in perchlorates, where our DFT code's match a calculation with all the electrons."}, "notes": ["A Bader charge is not an oxidation state: in a salt it's usually smaller, and in an alloy it also counts how the atoms share the space.", "Our own script averages the atoms' charges, and gives any maximum of the density on a bond between two like atoms of a non-metal or metalloid to those atoms.", "Electrons between the atoms, as in an electride, count as an atom's unless the density has a maximum there.", "The values leave out spin–orbit coupling."], "structure": {"cell": {"a": 5.14}, "sites": [["Nb", "6f", 0.2492, 0, 0.5], ["Pt", "1a", 0, 0, 0], ["Cu", "1b", 0.5, 0.5, 0.5]], "relaxed_in": "r²SCAN", "starting_structure": "a calculated one, made by putting other elements into a structure from the Materials Project or the Crystallography Open Database and relaxing it with the learned potential PET-OMat"}, "values": {"mean_charges_e": {"Nb": 0.52, "Pt": -2.1, "Cu": -0.99}, "mean_basin_volumes_Å3": {"Nb": 16.1, "Pt": 22.9, "Cu": 16.3}}, "ground_state": {"method": "r²SCAN", "program": "our DFT code", "energy_above_hull_meV_per_atom": 41, "magnetic_order": "none"}, "run_times": {"this_property": ["Our DFT code, r²SCAN single point with Bader charges (8 atoms, 686 k-points): 19 s on 4 vCPUs (AMD EPYC)."]}}